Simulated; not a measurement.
{"series": "β-Hydride elimination from nPr in MH(nPr), in the gas", "what_changes": "the central atom, M", "about": "These values are gathered from the members' own records, and the series may have further members that aren't given here. A pair of members is compared in the methods that have both. The methods disagree on it if two put it in opposite orders, each by more than any stated margin, and it's otherwise too close to tell if one is within that margin. Signs are counted likewise. A percentage is null where the mean size is within the margin. Agreement between methods doesn't show that they're right.", "quantities": [{"quantity": "the reaction's enthalpy at 298 K, in kJ/mol", "methods_and_checks": ["Single points, in Gaussian bases, on PBE0-D3(BJ) structures, with shared vibrational and spin–orbit terms. CCSD(T) is in a triple-zeta basis, with MP2's correction to quadruple zeta. A member may never have been made. The check that follows covers only the members that are marked as within it. On 16 measured enthalpies of reductive elimination (of H2, CH4, SiH4 or a halogen, mostly from groups 13 and 14), ωB97M-V is off by a mean of 11 kJ/mol (3.7%), and passes the marks that were set beforehand."], "members": [{"member": "ZnH(nPr)", "ωB97M-V": 91.6, "PBE0-D3(BJ)": 104.8, "r²SCAN-D4": 97.7, "ωB97M(2)": 97.4, "CCSD(T)": 102.4}, {"member": "SeH(nPr)", "ωB97M-V": 74.7, "PBE0-D3(BJ)": 87.1, "r²SCAN-D4": 77.8, "ωB97M(2)": 78.4, "CCSD(T)": 74.3}, {"member": "TeH(nPr)", "note": "In ωB97M-V, the saddle is a mixture of spins (⟨S²⟩ is 0.93, against 0.00 for a pure singlet), and its energy isn't corrected for that. Its own record has more doubts.", "ωB97M-V": 81.6, "PBE0-D3(BJ)": 94.5, "r²SCAN-D4": 84.8, "ωB97M(2)": 85.4, "CCSD(T)": 82.9}], "agreement": {"margin": 4.0, "all methods": {"on_each_member's_sign": {"agree": 3, "disagree": 0}, "on_each_pair's_order": {"agree": 3, "disagree": 0}}, "PBE0-D3(BJ) against ωB97M-V": {"on_each_member's_sign": {"agree": 3, "disagree": 0}, "on_each_pair's_order": {"agree": 3, "disagree": 0}, "mean_difference": 12.8, "mean_absolute_difference_as_percent_of_the_mean_size": 15.5, "mean_absolute_difference_in_changes_between_members_as_percent_of_their_mean_size": 4.7}, "r²SCAN-D4 against ωB97M-V": {"on_each_member's_sign": {"agree": 3, "disagree": 0}, "on_each_pair's_order": {"agree": 3, "disagree": 0}, "mean_difference": 4.13, "mean_absolute_difference_as_percent_of_the_mean_size": 5.0, "mean_absolute_difference_in_changes_between_members_as_percent_of_their_mean_size": 17.8}, "ωB97M(2) against ωB97M-V": {"on_each_member's_sign": {"agree": 3, "disagree": 0}, "on_each_pair's_order": {"agree": 3, "disagree": 0}, "mean_difference": 4.43, "mean_absolute_difference_as_percent_of_the_mean_size": 5.4, "mean_absolute_difference_in_changes_between_members_as_percent_of_their_mean_size": 12.4}, "CCSD(T) against ωB97M-V": {"on_each_member's_sign": {"agree": 3, "disagree": 0}, "on_each_pair's_order": {"agree": 3, "disagree": 0}, "mean_difference": 3.9, "mean_absolute_difference_as_percent_of_the_mean_size": 5.0, "mean_absolute_difference_in_changes_between_members_as_percent_of_their_mean_size": 66.3}}}, {"quantity": "the saddle point's enthalpy over the separate reactants at 298 K, in kJ/mol", "methods_and_checks": ["Single points, in Gaussian bases, on PBE0-D3(BJ) structures, with shared vibrational and spin–orbit terms. CCSD(T) is in a triple-zeta basis, with MP2's correction to quadruple zeta. A member may never have been made. The check that follows covers only the members that are marked as within it. A check on 9 measured activation energies (of β-hydride elimination from alkyls of B, Al and Ga, and of the decay of SiH4, Si2H6 and GeH4) missed its marks, as only 5 gave a saddle in PBE0. With ωB97M-V added for such saddles, 9 of the same cases give one, and ωB97M-V is off by a mean of 10 kJ/mol (6.3%), and most on Si2H6, whose saddle lies under its products. Its changes between like molecules are 83% off, and too few are clear for a verdict."], "members": [{"member": "ZnH(nPr)", "ωB97M-V": 175.1, "PBE0-D3(BJ)": 171.2, "r²SCAN-D4": 156.2, "ωB97M(2)": 176.4, "CCSD(T)": 173.3}, {"member": "SeH(nPr)", "ωB97M-V": 275.7, "PBE0-D3(BJ)": 256.6, "r²SCAN-D4": 240.0, "ωB97M(2)": 277.8, "CCSD(T)": 268.2}, {"member": "TeH(nPr)", "note": "In ωB97M-V, the saddle is a mixture of spins (⟨S²⟩ is 0.93, against 0.00 for a pure singlet), and its energy isn't corrected for that. Its own record has more doubts.", "ωB97M-V": 216.8, "PBE0-D3(BJ)": 207.4, "r²SCAN-D4": 187.7, "ωB97M(2)": 229.0}], "agreement": {"margin": 4.0, "all methods": {"on_each_member's_sign": {"agree": 3, "disagree": 0}, "on_each_pair's_order": {"agree": 3, "disagree": 0}}, "PBE0-D3(BJ) against ωB97M-V": {"on_each_member's_sign": {"agree": 3, "disagree": 0}, "on_each_pair's_order": {"agree": 3, "disagree": 0}, "mean_difference": -10.8, "mean_absolute_difference_as_percent_of_the_mean_size": 4.9, "mean_absolute_difference_in_changes_between_members_as_percent_of_their_mean_size": 15.1}, "r²SCAN-D4 against ωB97M-V": {"on_each_member's_sign": {"agree": 3, "disagree": 0}, "on_each_pair's_order": {"agree": 3, "disagree": 0}, "mean_difference": -27.9, "mean_absolute_difference_as_percent_of_the_mean_size": 12.5, "mean_absolute_difference_in_changes_between_members_as_percent_of_their_mean_size": 16.7}, "ωB97M(2) against ωB97M-V": {"on_each_member's_sign": {"agree": 3, "disagree": 0}, "on_each_pair's_order": {"agree": 3, "disagree": 0}, "mean_difference": 5.2, "mean_absolute_difference_as_percent_of_the_mean_size": 2.3, "mean_absolute_difference_in_changes_between_members_as_percent_of_their_mean_size": 10.8}, "CCSD(T) against ωB97M-V": {"on_each_member's_sign": {"agree": 2, "disagree": 0}, "on_each_pair's_order": {"agree": 1, "disagree": 0}, "mean_difference": -4.65, "mean_absolute_difference_as_percent_of_the_mean_size": 2.1, "mean_absolute_difference_in_changes_between_members_as_percent_of_their_mean_size": 5.7}}}]}